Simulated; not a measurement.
{"title": "H• breaking the Ge–Ge dimer bond of (*Ge)₂(*GeI)GeI, on Ge(100)-(2×1), with one I on each dimer atom", "sort": "a radical's attack on a dimer bond", "process": "chemical etching, by neutral molecules or atoms in a vacuum, with no ions, light or solvent", "equation": "(*Ge)₂(*GeI)GeI + H(g) → Ge49–H81–Ge52, with the radical bridging the two atoms whose bond has parted", "notation": "A star marks an atom that is bound to the rest of the solid, a dot a dangling bond, and (g) one molecule or atom in the gas.", "surface": "Ge(100)-(2×1), with one I on each dimer atom. It was made from the H-ended face, with I in place of each H.", "molecules": ["H, hydrogen atom"], "series": [{"series": "A radical breaks one of a surface atom's bonds (the surface: Ge(100)-(2×1), with one I on each dimer atom; the site: 1; the bond: to *GeI (a dimer bond); the atom's end groups: I; the atom's bonds to the solid: 3; the atom that the radical attacks: the reacting one)", "what_changes": "the etchant", "here": "H"}, {"series": "A radical breaks one of a surface atom's bonds (the etchant: H; the surface: Ge(100)-(2×1), with one I on each dimer atom; the site: 1; the atom's end groups: I; the atom's bonds to the solid: 3; the atom that the radical attacks: the reacting one; the kind of bond: one to the solid)", "what_changes": "the bond", "here": "to *GeI (a dimer bond)"}, {"series": "A radical breaks one of a surface atom's bonds (the etchant: H; the atom's end groups: I; the atom's bonds to the solid: 3; the atom that the radical attacks: the reacting one; the kind of bond: one to the solid)", "what_changes": "the surface and its site, and where an atom has unlike bonds the one that breaks", "here": "Ge(100)-(2×1), with one I on each dimer atom; site 1; (*Ge)₂(*GeI)GeI; bond to *GeI (a dimer bond)"}, {"series": "A radical breaks one of a surface atom's bonds (the etchant: H; the surface: Ge(100)-(2×1), with one X on each dimer atom; the site: 1; the bond: to *GeX (a dimer bond); the atom's end groups: X; the atom's bonds to the solid: 3; the atom that the radical attacks: the reacting one)", "what_changes": "the halogen X", "here": "I"}], "method": {"slab": "The slab was cut from the bulk crystal, with 7 atomic layers and an H-capped back. The lowest 2 layers and their H are held. For this record DFT relaxed all but the 32 held atoms of the slab's 80 (Ge₅₆H₁₆I₈), in a periodic cell of 11.31 by 11.31 Å at 90° (1.28 nm²) that is 25 Å high.", "dft": "Plane-wave PAW DFT, with a cutoff of 510 eV (around which the plane waves fade out), a 2×2 mesh of k-points shifted from Γ by 0.5 and 0.5 of a step, Gaussian smearing of 0.01 eV and a dipole correction. Each gas is one molecule in a box, at the same cutoff. Structures were converged on r²SCAN+rVV10's own forces, to 0.03 eV/Å unless a doubt says otherwise, by our optimiser, in which a learned potential only chooses the next point. Each energy is then a single point with a search for lower electronic states, magnetic ones included. The values in HSE06-D3(BJ), rev-vdW-DF2 and RPBE are such single points on r²SCAN+rVV10's structures, and not those methods' own minima or saddles. RPBE has no dispersion term, so can put a state that dispersion binds, as it does a large adsorbed molecule, far too high.", "search": "Paths were searched with the potential PET-MAD (PET-MAD-S 1.6, learned from r²SCAN without spin), with D3(BJ) added. From 1 choice of reacting atoms it relaxed 80 poses with the bonds half made, tried to climb from 5 of them to saddles, and drove the bonds from 26 other starts, and found 0 paths. A path, or another reaction altogether, may exist. Beside those counts, a second search from 23 new starts, with another learned potential, offered DFT no further path. Paths that begin after some other reaction were refused. Products with no other broken bond were also sought from every side of the bond. In a further try DFT led the etchant to the bond along 5 open lines, which PET-MAD had helped to choose. On a line, one of the etchant's atoms was held near points 0.2 Å apart while the rest relaxed roughly, and was then let go. Saddles were sought freely from the humps of any line that ended as asked. Of 5 starts, none gave the step's new bonds with no other change, and 5 took the etchant to another atom or bond. DFT then repeated 3 refused starts, from this try or the earlier searches, with the same step at any atom that is equivalent by symmetry now counting. That gave no whole path that could be used.", "zero_point_terms": "They are harmonic, from the vibrations of 9 atoms at and around the reacting bonds, with all the others held.", "warnings": "The optimiser's points go through the program's interface for dynamics, which can warn of a trajectory's energy whenever the search jumps to an unrelated structure. A real change of electronic state at a given structure shows against its single point, and is then listed as a doubt."}, "known_errors": ["For five abstractions of H from silanes and germane by H or Br atoms in the gas, whose measured activation energies are 0.03 to 0.22 eV, r²SCAN+rVV10 and HSE06-D3(BJ) gave no barrier, and CCSD(T) on r²SCAN+rVV10's paths was 67% too low, so all missed our mark. The highest step of one atom's removal didn't predict the measured activation energies of eight whole etches of Si and SiO₂, and missed our mark. Three of those, all by halogens or their atoms, had a stage for which no path to a stable product was found, and the other five were off by 0.8 eV on average (about 80%).", "In a random 44 steps with a whole barrier, a harder search from another seed moved that by a mean 0.04 eV (3%), and lowered no highest saddle by over 0.05 eV, but in two it found only a barrier 0.3 or 0.5 eV (5 or 48%) higher. Of eight with a partial or stray path, it lowered one by 1.05 eV (75% of those barriers' mean). Of 11 with no barrier, it gave a saddle in one. ", "Energies are electronic ones, extrapolated to no smearing, with no zero-point, thermal or entropy terms and no spin–orbit coupling. They hold for this slab and coverage, and the slab's size wasn't varied for this case.", "So the lack of a path doesn't show that this step is hard."], "doubts": ["Semilocal DFT spreads an unpaired electron too widely, which usually lowers a radical's barriers, and can remove them.", "Some of these results are doubtful; see the notes after them."], "reacting_bonds": {"mechanism_searched": "The radical binds to the reacting Ge atom, and the bond parts. An attack on the bond's other atom is another step.", "where_the_product's_search_began": "directly", "bonds_to_form": ["Ge49–H81"], "bonds_to_break": ["Ge49–Ge52"]}, "outcome": "No path for this step was found, so the barrier is unknown. The search ended thus: “The search with the potential found no path.” The product is the lowest that a separate search with the potential found, relaxed by DFT. That was the first search's, and a lower one was then found.", "values": [{"quantity": "barrier", "definition": "No path was found.", "eV": null}, {"quantity": "reaction energy", "definition": "The energy of the surface after the step less that of the reactants apart. It's negative where the step releases energy.", "eV": {"r²SCAN+rVV10": -1.09, "HSE06-D3(BJ)": -0.85, "rev-vdW-DF2": -1.43, "RPBE": -1.11}, "agreement": "The slab's 3 methods with dispersion agree on the sign, and span 0.58 eV, or 53% of r²SCAN+rVV10's value. RPBE, without dispersion, has the same sign as r²SCAN+rVV10.", "zero_point_term_to_add_eV": {"r²SCAN+rVV10": 0.16}}, {"quantity": "reaction energy to the lowest product found", "definition": "The step's energy, to the lowest product of a separate search over sites and conformers, which a learned potential proposed and DFT relaxed. No path to that product was calculated. This case's series take this value. Its route or site: directly. In it Ge49 is bonded to H81, Ge42, Ge41 and I73; Ge52 is bonded to Ge44, Ge45, I76 and I73; H81 is bonded to Ge49. The lowest product also has Ge52–I73 formed, which its energy includes. In the lowest product I73 bridges Ge49 and Ge52, which the equation doesn't show. Unlike in the equation, its radical doesn't bridge the parted bond.", "eV": {"r²SCAN+rVV10": -1.28, "HSE06-D3(BJ)": -1.08, "rev-vdW-DF2": -1.67, "RPBE": -1.21}, "agreement": "The slab's 3 methods with dispersion agree on the sign, and span 0.59 eV, or 46% of r²SCAN+rVV10's value. RPBE, without dispersion, has the same sign as r²SCAN+rVV10."}], "notes": ["In HSE06-D3(BJ) the atoms' moments differ much from r²SCAN+rVV10's in the surface after the step."], "states": {"about": "All of these are r²SCAN+rVV10's, unless a key names another method. An atom's number is its place in the cell, and a bonded neighbour is any atom within about 1.3 times the sum of the covalent radii, which at a saddle can be a mere contact. Energies count from the surface before the step, with any arriving gas far away. Stiff vibrations are the harmonic ones above 1300 cm⁻¹, of the atoms around the reacting bonds alone. Bader's charges are left out where their basins were doubtful, and on a slab with covalent bonds between like atoms, where their signs can mislead. Löwdin's are on another scale, and are too positive by the electrons that their orbitals miss, as their mean shows. Atoms' moments are Hirshfeld's. A slab's gap and edges are those of the whole thin slab at its k-points, surface states and underside included, so they aren't the material's own. Those points omit Γ, so they can overstate even the slab's gap, and serve only to compare states. The dipole is the whole cell's, and is positive where its positive end is on top.", "in_order": [{"state": "the surface before the step", "is": "a minimum", "lengths_Å": {"Ge49–Ge52": 2.52}, "bonded_neighbours_Å": {"Ge49": "Ge41 2.43, Ge42 2.43, Ge52 2.52, I73 2.52", "Ge52": "Ge45 2.47, Ge44 2.47, Ge49 2.52, I76 2.52"}, "loewdin_charges_e": {"Ge49": 0.13, "Ge52": 0.13, "mean of all atoms": 0.03}, "gap_eV": {"r²SCAN+rVV10": 1.14, "HSE06-D3(BJ)": 1.56}, "band_edges_from_the_vacuum_eV": {"r²SCAN+rVV10": {"highest_filled": -5.56, "lowest_empty": -4.42}, "HSE06-D3(BJ)": {"highest_filled": -5.81, "lowest_empty": -4.24}}, "dipole_e_Å": -0.6}, {"state": "the arriving gas", "is": "an atom of H", "bonded_neighbours_Å": {"H81": "none"}, "loewdin_charges_e": {"H81": 0.0, "mean of all atoms": 0.0}, "moments_muB": {"molecule": 1.0, "H81": 1.0}}, {"state": "the surface after the step", "is": "a minimum", "energy_eV": -1.09, "lengths_Å": {"Ge49–H81": 1.7, "Ge49–Ge52": 3.4}, "stiff_vibrations_per_cm": [1502], "bonded_neighbours_Å": {"Ge49": "H81 1.70, Ge42 2.42, Ge41 2.42, I73 2.50", "Ge52": "H81 1.70, Ge44 2.49, Ge45 2.49, I76 2.56", "H81": "Ge49 1.70, Ge52 1.70"}, "loewdin_charges_e": {"Ge49": 0.22, "Ge52": 0.23, "H81": -0.06, "mean of all atoms": 0.03}, "gap_eV": {"r²SCAN+rVV10": 0.0, "HSE06-D3(BJ)": 0.25}, "band_edges_from_the_vacuum_eV": {"HSE06-D3(BJ)": {"highest_filled": -4.58, "lowest_empty": -4.34}}, "dipole_e_Å": -0.52, "other_bonds_since_the_reactants": "Ge52–H81 formed"}]}, "structures": {"about": "Positions in Å of the reacting groups and the atoms that hold them, with the vacuum along +z. The minima and saddles are r²SCAN+rVV10's. The slab is periodic in its plane, so two bonded atoms may be printed a cell apart.", "the surface before the step": "Ge41 4.29 4.15 14.01; Ge42 7.16 7.03 14.01; Ge44 7.03 1.51 14.01; Ge45 9.81 4.28 14.01; Ge49 6.13 5.18 15.20; Ge52 7.91 3.40 15.33; I73 5.24 6.07 17.38; I76 8.16 3.15 17.83", "the surface after the step": "Ge41 4.21 4.17 14.01; Ge42 7.15 7.10 14.01; Ge44 7.05 1.44 14.05; Ge45 9.87 4.26 14.05; Ge49 5.80 5.52 15.26; Ge52 8.19 3.12 15.49; I73 5.00 6.31 17.49; I76 8.10 3.21 18.05; H81 6.99 4.33 15.44"}, "notes_on_the_results": {"doubts": ["In the lowest product the total moment doesn't fit the number of electrons, since levels are partly filled over the k-points. That is no true spin state of one reacting site.", "In the surface after the step the total moment doesn't fit the number of electrons, since levels are partly filled over the k-points. That is no true spin state of one reacting site."]}, "run_times": ["r²SCAN+rVV10 relaxation, with the learned potential PET-MAD choosing the steps, 7 runs (80 to 81 atoms): 66 to 675 s each on 16 vCPUs (AMD EPYC, Intel Xeon).", "r²SCAN+rVV10 single point, with a search for lower electronic states, 7 runs (80 to 81 atoms): 142 to 652 s each on 16 vCPUs (Intel Xeon, Intel Xeon 6975P-C).", "search for the step's paths with the learned potential PET-MAD and D3(BJ), 2 runs (81 atoms): 1,639 to 2,843 s each on 16 vCPUs (AMD EPYC, Intel Xeon).", "starts for a second search with the learned potential PET-MAD and D3(BJ), 2 runs (81 atoms): 114 to 196 s each on 8 vCPUs (AMD EPYC).", "searches for saddles and their ends with a learned potential, and not DFT, 2 runs (81 atoms): 29 to 75 s each on one shared H100.", "search for the lowest product with the learned potential PET-MAD and D3(BJ), 2 runs (81 atoms): 171 to 188 s each on 16 vCPUs (AMD EPYC, Intel Xeon).", "r²SCAN+rVV10 relaxation of a molecule in the DFT code, with the learned potential PET-MAD choosing the steps (1 atoms): 36 s on 8 vCPUs (AMD EPYC).", "r²SCAN+rVV10 single point of a molecule in the DFT code, with a search for lower electronic states (1 atoms): 39 s on 8 vCPUs (AMD EPYC).", "rev-vdW-DF2 single point of a molecule in the DFT code, with a search for lower electronic states (1 atoms): 11 s on 8 vCPUs (AMD EPYC).", "RPBE single point of a molecule in the DFT code, with a search for lower electronic states (1 atoms): 8 s on 8 vCPUs (AMD EPYC).", "HSE06-D3(BJ) single point of a molecule in the DFT code, with a search for lower electronic states (1 atoms): 8 s on 8 vCPUs (AMD EPYC).", "rev-vdW-DF2 single point, with a search for lower electronic states, 4 runs (80 to 81 atoms): 125 to 270 s each on 16 vCPUs (Intel Xeon).", "RPBE single point, with a search for lower electronic states, 4 runs (80 to 81 atoms): 99 to 345 s each on 16 vCPUs (AMD EPYC, Intel Xeon, Intel Xeon 6975P-C).", "HSE06-D3(BJ) single point, with a search for lower electronic states, 4 runs (80 to 81 atoms): 30 to 56 s each on one H100.", "r²SCAN+rVV10 force constants by finite differences in the DFT code, 4 runs (80 to 81 atoms): 1,147 to 1,900 s each on 16 vCPUs (AMD EPYC, Intel Xeon).", "r²SCAN+rVV10 force constants by finite differences in the DFT code (1 atoms): 29 s on 8 vCPUs (AMD EPYC).", "search for open lines to the bond with the learned potential PET-MAD and D3(BJ) (81 atoms): 274 s on 16 vCPUs (AMD EPYC).", "r²SCAN+rVV10 search for a direct attack in the DFT code, with the learned potential PET-MAD choosing the steps, 8 runs (81 atoms): 569 to 2,246 s each on 16 vCPUs (AMD EPYC, Intel Xeon).", "search for an intact product with the learned potential PET-MAD and D3(BJ) (81 atoms): 341 s on 16 vCPUs (AMD EPYC)."]}